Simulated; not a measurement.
{"formula": "Fe2TaGa", "space_group": "Fm-3m", "property": "orbital make-up of the electronic states", "method": {"name": "r²SCAN, with Löwdin's projections of the states", "program": "our DFT code", "known_error": "In our tests on 61 crystals, our DFT code and VASP agreed within 0.05 eV on a centre and 1 point on a share nine times in ten, but another choice of orbitals often changes a share by 10 to 60% of itself, and typically moves a centre by 0.1 eV, or by 0.3 for an early metal's d and 0.7 for a metal's p."}, "notes": ["Our DFT code projects the states on free atoms' orbitals, made orthogonal by Löwdin's method, and our own script averages over energy, so counts and shares are approximate.", "A shell's centre is the mean energy of the middle 80% of its filled states, over all its element's atoms, and its marks are the means around their 10% and 90% points. Its count includes its share of the bonds, so a formally empty shell has one too.", "Energies are from the Fermi level, and states are counted down to −12 eV, or −17 for Ta 5d, Ga 4s and Ga 4p. A shell may have gaps between its marks, so its centre is a mean and needn't be a level. Weight in a distant band can pull a mark far out, and the centre too.", "Densities of states are of both spins, and are converged to about 5%, except beside narrow peaks and in dips. Those at the Fermi level are averaged over about 0.1 eV, so beside a steep edge they take in its tail.", "The rest of the states lies in shells that aren't named, such as most elements' outer s, or in no orbital, as between the atoms. Most metals' empty p shells aren't projected on, so their neighbours' counts and shares take in part of that weight.", "These states are calculated without spin–orbit coupling, which would split Ta 5d.", "The remaining notes are on the crystal's structure and ground state.", "r²SCAN puts the magnetic metals Cr, Fe and Co too low in energy beside many of their compounds, so one that has been made can seem unstable, most of all where that element is among its competing phases.", "r²SCAN can give a metal moments that are too large, or that the real one lacks, and can choose the wrong order."], "caution": "The crystal's structure or ground state is in some doubt; see the notes after the results.", "structure": {"cell": {"a": 5.972}, "sites": [["Fe", "8c", 0.25, 0.25, 0.25], ["Ta", "4a", 0, 0, 0], ["Ga", "4b", 0.5, 0.5, 0.5]], "relaxed_in": "r²SCAN", "starting_structure": "a calculated one from the Open Quantum Materials Database"}, "values": {"filled_shells": {"Fe 3d": {"electrons_per_atom": 6.8, "centre_eV": -2.01, "lower_mark_eV": -3.9, "upper_mark_eV": -0.5}, "Ta 5d": {"electrons_per_atom": 4.1, "centre_eV": -2.57, "lower_mark_eV": -5.5, "upper_mark_eV": -0.8}, "Ga 4s": {"electrons_per_atom": 1.1, "centre_eV": -7.66, "lower_mark_eV": -9.2, "upper_mark_eV": -3.8}, "Ga 4p": {"electrons_per_atom": 2.7, "centre_eV": -3.55, "lower_mark_eV": -6.0, "upper_mark_eV": -1.2}}, "states_at_the_fermi_level_per_eV_per_atom": 0.4, "mean_states_per_eV_per_atom_in_ranges_from_the_fermi_level": {"−1.5 to 0 eV": 1.24, "−0.3 to 0 eV": 0.58, "0 to 0.3 eV": 0.4, "0 to 1.5 eV": 0.41}, "shares_at_the_fermi_level_percent": {"Fe 3d": 79, "Ta 5d": 8, "Ga 4p": 7, "Ga 4s": 1, "the rest": 6}, "states_at_the_fermi_level_per_eV_per_atom_of_its_element": {"Fe 3d": 0.63, "Ta 5d": 0.13, "Ga 4s": 0.012, "Ga 4p": 0.11}}, "ground_state": {"method": "r²SCAN", "program": "our DFT code", "energy_above_hull_meV_per_atom": 56, "magnetic_order": "antiferromagnetic"}, "notes_on_the_results": {"notes": ["Within 1.5 eV of the Fermi level the density of states, per eV and atom and averaged over about 0.1 eV, is highest (1.81) at −0.95 eV. Within 1.5 eV of the Fermi level it is lowest (0.26) at +0.65 eV.", "The remaining notes are on the crystal's structure and ground state.", "In its magnetic order, a distortion strains the crystal by up to 1.1%, which is averaged out in the structure that is given."]}, "run_times": {"this_property": ["Our DFT code, r²SCAN single point with density of states (8 atoms, 486 k-points, 2,816-point k-mesh for the density of states, spin-polarised): 30 s on 16 vCPUs (AMD EPYC)."]}}